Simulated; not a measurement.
{"formula": "Ti4Fe5Al", "space_group": "P4/mmm", "property": "relaxed structure and formation energy", "method": {"name": "r²SCAN", "program": "dft", "known_error": "On alloys and other crystals with few anions or none in our tests, it missed measured formation enthalpies by 0.05 eV per atom and volumes by 1.5% on average. Its competing phases and elements may have used any of our builds. Put on one zero, their energies agreed within 0.13 meV per atom in nine of ten, but about one magnetic run in fifty ended in another state."}, "notes": ["A learned potential took the relaxation's first steps, and DFT finished it. No distortion of lower symmetry was looked for, except any that an order of spins or orbitals brings, so the crystal may be unstable against one.", "The hull is built from a list of measured and predicted phases of these elements, in the same method. Most of those were relaxed by a learned potential and then loosely by DFT, which in a few left the potential's cell as it was.", "In our tests the cohesive energies of 22 transition metals missed by 0.4 eV per atom on average, and a compound carries its elements' errors in proportion.", "The states at the Fermi level are averaged over about 0.1 eV.", "A label such as Ti1 counts that element's sites, in the structure's order.", "The formation energy is relative to ω-Ti (lower in r²SCAN than its usual form), ferromagnetic bcc Fe and fcc Al.", "Our list of phases has no other structure of this formula, so none was compared.", "r²SCAN puts the magnetic metals Cr, Fe and Co too low in energy beside many of their compounds, so one that has been made can seem unstable, most of all where that element is among its competing phases. In our tests, the formation energies of CoSb, Co₂P, Zr₂Co, HfCo₂, FeGe, FeSi and Cr₃Si lay about 0.1 to 0.2 eV per atom above measured ones, but those of Pt's alloys with Cr or Fe (CrPt₃, FePt, FePt₃ and Fe₃Pt) lay about as far below."], "structure": {"cell": {"a": 2.924, "c": 14.538}, "sites": [["Ti", "2g", 0, 0, 0.102], ["Ti", "2g", 0, 0, 0.306], ["Fe", "1c", 0.5, 0.5, 0], ["Fe", "2h", 0.5, 0.5, 0.2003], ["Fe", "2h", 0.5, 0.5, 0.4005], ["Al", "1b", 0, 0, 0.5]], "relaxed_in": "r²SCAN", "before_relaxation": {"source": "a calculated one from the Alexandria database", "space_group": "P4/mmm", "cell": {"a": 2.943, "c": 14.599}, "sites": [["Ti", "2g", 0, 0, 0.1021], ["Ti", "2g", 0, 0, 0.3063], ["Fe", "1c", 0.5, 0.5, 0], ["Fe", "2h", 0.5, 0.5, 0.2004], ["Fe", "2h", 0.5, 0.5, 0.4007], ["Al", "1b", 0, 0, 0.5]]}}, "values": {"formation_energy_eV_per_atom": -0.228, "energy_above_hull_meV_per_atom": 50, "cohesive_energy_eV_per_atom": 4.79, "band_gap_eV": 0.0, "states_at_fermi_level_per_eV_per_atom": 0.22, "unenhanced_sommerfeld_coefficient_mJ_per_K2_per_mol_of_atoms": 0.53, "density_g_per_cm3": 6.65, "volume_Å3_per_atom": 12.43, "magnetic_order": "none", "dimensions_of_bonding": 3, "is_polar": false, "nearest_neighbours_Å": {"Ti–Fe": 2.48, "Fe–Al": 2.52}, "neighbours": {"Ti1": "8 Fe (4 at 2.51 and 4 at 2.54 Å) and 6 Ti (4 at 2.92, 1 at 2.96 and 1 at 2.97 Å)", "Ti2": "8 Fe (4 at 2.48 and 4 at 2.58 Å), 1 Al at 2.82 Å and 5 Ti (4 at 2.92 and 1 at 2.97 Å)", "Fe1": "8 Ti at 2.54 Å and 6 Fe (2 at 2.91 and 4 at 2.92 Å)", "Fe2": "8 Ti (4 at 2.51 and 4 at 2.58 Å) and 6 Fe (2 at 2.91 and 4 at 2.92 Å)", "Fe3": "4 Ti at 2.48 Å, 4 Al at 2.52 Å and 6 Fe (1 at 2.89, 1 at 2.91 and 4 at 2.92 Å)", "Al": "8 Fe at 2.52 Å, 2 Ti at 2.82 Å and 4 Al at 2.92 Å"}, "lowest_mixture_of_other_formulas": [{"formula": "Ti2Fe3Al", "space_group": "P6_3/mmc", "share_of_atoms": 0.6, "formation_energy_eV_per_atom": -0.31, "structure_is_by_analogy": true}, {"formula": "TiFe", "space_group": "Pm-3m", "share_of_atoms": 0.4, "formation_energy_eV_per_atom": -0.228, "structure_is_from": "the Materials Project"}], "energy_above_that_mixture_meV_per_atom": 50}, "notes_on_the_results": {"notes": ["The relaxed crystal is itself among the listed phases, one from Alexandria.", "This is the lowest state found from 17 collinear starts. With the two compared states relaxed and with the full k-points, the best magnetic state is ferrimagnetic, with moments of up to 2.1 μB, and lies 49 meV per Fe higher."]}, "run_times": {"relaxation_and_ground_state": ["The learned potential PET-OMat, first guess at the structure, which DFT may not use (10 atoms): 10 s on 4 vCPUs (AMD EPYC).", "r²SCAN single point, 15 runs (10 atoms): from 9 s (392 k-points, light settings) to 62 s (507 k-points, spin-polarised, light settings) on 4 vCPUs (AMD EPYC), summing to 7.1 min.", "r²SCAN single point, 7 runs (20 atoms, spin-polarised, light settings): from 15 s to 41 s (both of those: 196 k-points) on 16 vCPUs (AMD EPYC), summing to 2.8 min.", "r²SCAN relaxation (10 atoms, 324 k-points, 5 steps): 16 s on 4 vCPUs (AMD EPYC).", "r²SCAN relaxation, 4 runs (spin-polarised): from 25 s (10 atoms, 676 k-points, 5 steps) to 41 s (20 atoms, 144 k-points, 8 steps) on 16 vCPUs (AMD EPYC), summing to 2.3 min.", "r²SCAN single point, 3 runs (10 atoms, spin-polarised, light settings): from 41 s (324 k-points) to 84 s (392 k-points) on 4 vCPUs (AMD EPYC), summing to 3.1 min.", "r²SCAN single point with band energies (10 atoms, 507 k-points, bands at 198 k-points): 10 s on 16 vCPUs (AMD EPYC).", "Together these used 2.1 vCPU-hours."]}}